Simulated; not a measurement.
{"formula": "Sc6C2OS3", "space_group": "C2/m", "property": "Bader charges", "method": {"name": "r²SCAN, with Bader's analysis of the density", "program": "our DFT code", "known_error": "In our tests on over 100 crystals, our DFT code's and VASP's mean charges of an element differed by 0.01 e in the median, and by about 0.3 e at most, in perchlorates, where our DFT code's match a calculation with all the electrons."}, "notes": ["A Bader charge is not an oxidation state: in a salt it's usually smaller, and in an alloy it also counts how the atoms share the space.", "Our own script averages the atoms' charges, and gives any maximum of the density on a bond between two like atoms of a non-metal or metalloid to those atoms.", "Electrons between the atoms, as in an electride, count as an atom's unless the density has a maximum there."], "structure": {"cell": {"a": 5.937, "b": 10.27, "c": 6.163, "beta": 108.7}, "sites": [["Sc", "4i", 0.2712, 0, 0.7908], ["Sc", "8j", 0.2399, 0.1701, 0.2094], ["C", "4g", 0, 0.3331, 0], ["O", "2a", 0, 0, 0], ["S", "2d", 0, 0.5, 0.5], ["S", "4h", 0, 0.1653, 0.5]], "relaxed_in": "r²SCAN", "starting_structure": "a calculated one from the Alexandria database"}, "values": {"mean_charges_e": {"Sc": 1.73, "C": -2.25, "O": -1.52, "S": -1.45}, "mean_basin_volumes_Å3": {"Sc": 9.9, "C": 17.9, "O": 14.3, "S": 22.9}}, "ground_state": {"method": "r²SCAN", "program": "our DFT code", "energy_above_hull_meV_per_atom": 27, "magnetic_order": "none"}, "repeats": [{"of": "Bader's analysis", "report": ["The program critic2 divided VASP's r²SCAN density of our DFT code's structure among the atoms by Bader's method.", "Bader charges, in e, as each element's mean: Sc +1.71, C −2.21, O −1.52 and S −1.44."]}], "run_times": {"this_property": ["Our DFT code, r²SCAN single point with Bader charges (12 atoms, 567 k-points): 13 s on 16 vCPUs (AMD EPYC)."]}}